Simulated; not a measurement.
{"formula": "Na3Ag3CuCl8", "space_group": "C2/m", "property": "refractive index and optical absorption", "method": {"name": "r²SCAN by independent particles, moved to HSE06's gap, without excitons, local fields, phonons or spin–orbit coupling", "program": "dft", "known_error": "We have no test on magnets, and in our tests on 54 other crystals with direct gaps over 1.2 eV, it missed the refractive index measured below the gap by 3% on average."}, "notes": ["The onsets share the error of HSE06's gap. In our tests on 44 magnetic insulators of 3d metals, HSE06 missed the measured gap, mostly an edge of absorption, by 0.7 eV on average, and was usually too wide.", "The remaining notes are on the crystal's structure and ground state.", "r²SCAN binds monovalent Cu in halides too weakly against divalent Cu and the metal, by 0.3 to 0.5 eV for each Cu atom in our tests against measurement. So it makes the real CuCl, CuBr and CuI unstable, and halides with less Cu too stable.", "r²SCAN can choose the wrong magnetic order, or give one to a crystal that really has none."], "caution": "Some of these results are doubtful; see the notes after them.", "structure": {"cell": {"a": 13.58, "b": 7.826, "c": 7.706, "beta": 123.92}, "sites": [["Na", "2a", 0, 0, 0], ["Na", "4f", 0.25, 0.25, 0.5], ["Ag", "2d", 0, 0.5, 0.5], ["Ag", "4e", 0.25, 0.25, 0], ["Cu", "2b", 0, 0.5, 0], ["Cl", "4i", 0.2432, 0, 0.7527], ["Cl", "4i", 0.2488, 0, 0.2507], ["Cl", "8j", 0.0021, 0.2902, 0.2158]], "relaxed_in": "r²SCAN", "starting_structure": "a calculated one from the Alexandria database"}, "values": {"refractive_index_at_long_wavelengths": 1.79, "electronic_permittivity": 3.22, "refractive_index_at_589_nm": 1.95, "refractive_index_at_589_nm_by_polarisation": {"perpendicular to the bc plane": 1.84, "along b": 1.91, "along c": 2.09}, "birefringence_at_long_wavelengths": 0.12, "birefringence_at_589_nm": 0.249, "abbe_number": null, "onset_of_direct_absorption_at_1_per_μm_eV": 2.08, "onset_above_band_gap_eV": 0.06, "onset_of_direct_absorption_at_10_per_μm_eV": 4.85, "direct_absorption_at_589_nm_per_μm": 1.7, "efficiency_of_an_ideal_solar_cell_0.5_μm_thick_by_direct_absorption_percent": 18.2}, "ground_state": {"method": "r²SCAN", "program": "dft", "energy_above_hull_meV_per_atom": 22, "magnetic_order": "antiferromagnetic"}, "notes_on_the_results": {"notes": ["Every transition is moved up by 1.56 eV, which makes the least direct gap 2.03 eV, as in HSE06. That is also its band gap, to within 0.02 eV.", "The transition across r²SCAN's least direct gap is forbidden or nearly so: its Kane energy 2|p|²/m is under 0.01 eV. No transition at that point up to 3.0 eV higher has a mean Kane energy of 1 eV.", "The polarisations' onsets lie close together: their spread, from where one reaches 1 per μm to where all do, is 0.06 eV.", "Up to 9 eV, the mean ε₂, smoothed by 0.1 eV, has peaks of 0.60 at 2.6 eV, 0.60 at 4.5 eV, 0.71 at 4.9 eV and 0.83 at 6.0 eV.", "Light of 589 nm lies above the direct gap, so the index there is the real part of a complex one, which we haven't tested and which can change fast with the wavelength. The mean index doesn't rise from 656 nm to 486, where it is 1.87 and 1.84, so it has no Abbe number.", "Sunlight (AM1.5G) offers 14.3 mA/cm² above the band gap of 2.01 eV, of which a film 500 nm thick on a mirror, with no reflection at its front, absorbs 11.6. With only the radiative loss of a perfect absorber with that gap, a film's efficiency would be 18.2%. That is as uncertain as the absorption near the edge.", "The shift exceeds the gap that it corrects, so the strength of the absorption near the edge is uncertain. Where that absorption is strong, the index is uncertain too, even at long wavelengths. In a magnet one shift for all transitions is crude, and those within an ion's own shell, which colour many such crystals, are missing.", "The remaining notes are on the crystal's structure and ground state.", "Without a U, the gap in r²SCAN of a compound with moments on an open d shell can be several times too narrow."]}, "run_times": {"this_property": ["HSE06 single point with band energies (30 atoms, 12 k-points, bands at 6 k-points, spin-polarised): 96 s on 32 vCPUs (Intel Xeon).", "r²SCAN single point with independent-particle optics (30 atoms, 64 k-points, 285 bands, k·p interpolation between the k-points, spin-polarised): 5.5 min on 16 vCPUs (Intel Xeon).", "r²SCAN single point with independent-particle optics (30 atoms, 64 k-points, 1 k-point for the optics, 37 empty bands, spin-polarised): 4.2 min on 16 vCPUs (Intel Xeon).", "Together these used 3.4 vCPU-hours."]}}